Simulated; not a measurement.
{"formula": "MoOCl2", "space_group": "C2/m", "property": "relaxed structure and ground state", "method": {"name": "HSEsol", "program": "dft", "in_general": "The crystal is relaxed with density functional theory in a plane-wave PAW code, using HSEsol, a hybrid of PBEsol with a quarter of exact exchange at short range, with spin. DFT starts from a learned potential's guess (PET-MAD or PET-OMat) where that lies near the starting structure, and from the starting structure too where the guess goes far. A few collinear magnetic orders are tried wherever a moment survives, and the relaxation keeps the starting symmetry unless such an order lowers it. All this is at 0 K, for perfectly ordered crystals, without zero-point energy, spin–orbit coupling, a Hubbard U or long-range dispersion forces. Here r²SCAN relaxes each crystal first and searches its magnetic orders. HSEsol then relaxes it again on a coarser k-mesh, and its energy is corrected to the usual mesh by the change that r²SCAN shows between the two. In HSE06, where we tested it, that leaves an error of about 2 meV per atom in an insulator, and up to 20 in a metal. Where both functionals give a crystal no moments and a gap of over 0.15 eV, and r²SCAN shows that the coarser mesh displaces its structure, that is corrected in the same way.", "caveats": ["HSEsol keeps HSE06's screening length, which HSE06's authors chose partly by its agreement with 13 solids' measured band gaps."]}, "values": {"volume_Å3_per_atom": 20.2, "density_g_per_cm3": 3.76, "formation_energy_eV_per_atom": -1.394, "band_gap_eV": 0.0, "magnetic_order": "antiferromagnetic", "net_spin_moment_μB_per_formula_unit": 0.0, "largest_atomic_spin_moment_μB": 0.59}, "structure": {"cell": {"a": 13.851, "b": 3.734, "c": 6.468, "beta": 104.97}, "sites": [["Mo", "4i", 0, 0, 0.2137], ["O", "4i", 0.5, 0, 0.2198], ["Cl", "4i", 0.1206, 0, 0.5667], ["Cl", "4i", 0.1432, 0, 0.0793]], "relaxed_in": "HSEsol", "starting_structure": "a calculated one from the Open Quantum Materials Database", "before_relaxation": {"space_group": "C2/m", "cell": {"a": 13.663, "b": 3.795, "c": 6.541, "beta": 105.26}, "sites": [["Mo", "4i", 0, 0, 0.2125], ["O", "4i", 0.4999, 0, 0.2186], ["Cl", "4i", 0.1245, 0, 0.5682], ["Cl", "4i", 0.1484, 0, 0.0819]]}}, "notes_on_the_results": {"notes": ["Relaxed MoOCl₂: space group C2/m, 8 atoms in the primitive cell, 20.20 Å³ per atom, 3.76 g/cm³", "Neighbours: Mo has 2 O at 1.87 Å (178° apart), 4 Cl (2 at 2.36 and 2 at 2.46 Å) and 1 Mo at 2.76 Å [MoO₂Cl₄ octahedron, angles 82 to 108°]. O has 2 Mo at 1.87 Å (178° apart). Cl1 has 2 Mo at 2.46 Å (98° apart). Cl2 has 2 Mo at 2.36 Å (72° apart).", "The strongest bonds, judged by their lengths, form layers, and the shortest contact between those is Cl–Cl at 3.85 Å.", "Formation energy: −1.394 eV per atom, from bcc Mo (space group Im-3m), O₂ molecules and Cl₂ molecules.", "Magnetism: undecided, since HSEsol can't rank its best parallel and opposed orders. The results here are for the one that is antiferromagnetic, with no net moment. Spins are opposed in all of the Mo–Mo pairs at 2.76 Å and in all at 3.70 Å. The spins form alternating (001) layers, 2.7 to 3.6 Å apart. The pairs that O bridges at over 140° are Mo–O–Mo at 3.73 Å (178°), all parallel. The moments within atomic spheres, whose radii are about 0.4 of each atom's shortest bond and so grow with it, are Mo ±0.59, O ±0.05 μB. r²SCAN searched the magnetic orders from 13 collinear starts, and its best with opposed spins was then relaxed in HSEsol, as were parallel spins. In HSEsol it lies 56 meV per Mo below them, give or take 200 on these k-meshes, which is too little to rank them. The order that can't be ranked against this one has a net moment. In r²SCAN itself, the best order with opposed spins lies 7.2 meV per Mo below parallel spins.", "The d or f electrons can settle in several states. Started from orbitals that a U had ordered, they end 11 meV per atom lower than from the usual start, before HSEsol moves any atom, and that state is given. The U itself isn't in the result. In a metal so small a difference may come from the coarse k-mesh, so the other state may be the lower.", "HSEsol began from r²SCAN's result, and ran on a coarser k-mesh. r²SCAN doesn't end in one state on that mesh and on the usual one, so it can't correct the energy for that mesh, which may leave it off by up to 50 meV per atom.", "r²SCAN had relaxed the crystal to 20.14 Å³ per atom.", "Band gap (HSEsol): none, so it is a metal."]}, "run_times": {"this_calculation": ["The learned potential PET-MAD, first guess at the structure, which DFT may not use (8 atoms): 11 s on 4 vCPUs (AMD EPYC).", "r²SCAN single point, 9 runs (8 atoms): from 7 s (135 k-points, light settings) to 2.6 min (80 k-points, spin-polarised) on 4 vCPUs (Intel Xeon), summing to 6.1 min.", "r²SCAN single point, 14 runs (spin-polarised): from 6 s to 52 s (both of those: 16 atoms, 64 k-points, light settings) on 16 vCPUs, summing to 5.9 min.", "r²SCAN relaxation, 13 runs: from 46 s (16 atoms, 294 k-points, spin-polarised, 3 steps) to 5.5 min (8 atoms, 588 k-points, spin-polarised, 7 steps) on 16 vCPUs, summing to 32 min.", "r²SCAN+U single point, 8 runs: from 10 s (8 atoms, 135 k-points, light settings) to 2.1 min (8 atoms, 72 k-points, spin-polarised) on 4 vCPUs (Intel Xeon), summing to 5.1 min.", "r²SCAN+U single point, 13 runs (spin-polarised): from 8 s to 2.0 min (both of those: 16 atoms, 64 k-points, light settings) on 16 vCPUs (AMD EPYC), summing to 7.0 min.", "r²SCAN+U search for the lowest filling of the orbitals, 2 runs (spin-polarised, light settings): 15 s (16 atoms, 8 k-points) and 90 s (8 atoms, 16 k-points) on 4 vCPUs (Intel Xeon).", "HSEsol single point, 8 runs (8 atoms, 80 k-points, spin-polarised): 2.5 to 9.8 min each on 16 vCPUs, summing to 34 min.", "PBEsol+U single point, 6 runs (8 atoms, 16 k-points, spin-polarised): 3 to 7 s each on 4 vCPUs (Intel Xeon), summing to 28 s.", "PBEsol+U search for the lowest filling of the orbitals, 3 runs (8 atoms, 16 k-points, spin-polarised, light settings): 12 to 37 s each on 4 vCPUs (Intel Xeon), summing to 86 s.", "HSEsol relaxation, 2 runs (8 atoms, 80 k-points, spin-polarised): 20 min (8 steps) and 22 min (9 steps) on 16 vCPUs (AMD EPYC).", "Together these used 33 vCPU-hours."]}}